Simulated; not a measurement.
{"formula": "RbBiMnF6", "space_group": "P312", "property": "relaxed structure and formation energy", "method": {"name": "r²SCAN+U (U = 1.7 eV on Mn)", "program": "dft", "known_error": "On oxides and halides with a U in our tests, it missed measured formation enthalpies by 0.03 eV per atom and volumes by 1% on average. Its competing phases and elements may have used any of our builds. Put on one zero, their energies agreed within 0.13 meV per atom in nine of ten, but about one magnetic run in fifty ended in another state."}, "notes": ["A learned potential took the relaxation's first steps, and DFT finished it. No distortion of lower symmetry was looked for, except any that an order of spins or orbitals brings, so the crystal may be unstable against one.", "The values with spin–orbit coupling rest on a further run, with no atom moved and the spins started along c. All the others leave it out. In our tests on four compounds of Pb, formation energies lay 0.12 eV per atom below measured enthalpies on average without the coupling, and 0.03 below with it.", "The hull is built from a list of measured and predicted phases of these elements, in the same method. Most of those were relaxed by a learned potential and then loosely by DFT, which in a few left the potential's cell as it was.", "The energies of the metals with a U, and of O₂, F₂ and Cl₂, each have a shift that is fitted to measured formation enthalpies.", "In our tests on fluorides of Cr and Co, the method favoured the metal's higher valence by about 0.2 eV per metal atom, which bears on the energy above the hull.", "The formation energy is relative to bcc Rb, rhombohedral Bi, Mn's fitted energy and F₂'s fitted energy.", "Our list of phases has no other structure of this formula, so none was compared.", "In our tests on five chlorides and bromides, the gap in r²SCAN with a U was up to 1.5 eV too narrow. We have tested no fluoride, whose gap may be several eV too narrow.", "With spin–orbit coupling a gap in r²SCAN+U is usually too narrow, so it needn't be nearer the real one than the gap without.", "r²SCAN+U can choose the wrong magnetic order, or give one to a crystal that really has none."], "caution": "Some of these results are doubtful; see the notes after them.", "structure": {"cell": {"a": 5.976, "c": 5.786}, "sites": [["Rb", "1a", 0, 0, 0], ["Bi", "1d", "1/3", "2/3", 0.5], ["Mn", "1f", "2/3", "1/3", 0.5], ["F", "6l", 0.3867, 0.0172, 0.3002]], "relaxed_in": "r²SCAN+U (U = 1.7 eV on Mn)", "before_relaxation": {"source": "a calculated one from the Alexandria database", "space_group": "P312", "cell": {"a": 6.045, "c": 5.848}, "sites": [["Rb", "1a", 0, 0, 0], ["Bi", "1d", "1/3", "2/3", 0.5], ["Mn", "1f", "2/3", "1/3", 0.5], ["F", "6l", 0.3873, 0.0156, 0.2995]]}}, "values": {"formation_energy_eV_per_atom": -2.772, "energy_above_hull_meV_per_atom": 90, "band_gap_eV": 3.74, "gap_is_direct": false, "least_direct_gap_eV": 3.78, "density_g_per_cm3": 4.3, "volume_Å3_per_atom": 19.89, "magnetic_order": "ferromagnetic", "kind_of_order_is_decided_in_this_method": false, "net_moment_μB_per_formula_unit": 5.0, "formation_energy_with_spin_orbit_eV_per_atom": -2.707, "band_gap_with_spin_orbit_eV": 3.21, "dimensions_of_bonding": 3, "is_polar": false, "nearest_neighbours_Å": {"Mn–F": 2.13, "Bi–F": 2.27, "Rb–F": 2.85}, "neighbours": {"Rb": "6 F at 2.85 Å [RbF₆ octahedron, angles 87 to 96°]", "Bi": "6 F at 2.27 Å [BiF₆ octahedron, angles 74 to 96°]", "Mn": "6 F at 2.13 Å [MnF₆ octahedron, angles 80 to 94°]", "F": "1 Mn at 2.13 Å, 1 Bi at 2.27 Å (Mn–F–Bi 103°) and 1 Rb at 2.85 Å"}, "shortest_distances_of_other_pairs_Å": {"Bi–Mn": 3.45}, "lowest_mixture_of_other_formulas": [{"formula": "RbBi3F10", "space_group": "Fm-3m", "share_of_atoms": 0.518, "formation_energy_eV_per_atom": -2.713, "structure_is_from": "the Materials Project"}, {"formula": "RbMnF3", "space_group": "Pm-3m", "share_of_atoms": 0.37, "formation_energy_eV_per_atom": -3.043, "structure_is_from": "the Materials Project"}, {"formula": "MnF2", "space_group": "P4_2/mnm", "share_of_atoms": 0.111, "formation_energy_eV_per_atom": -2.953, "structure_is_from": "the Materials Project"}], "energy_above_that_mixture_meV_per_atom": 90}, "notes_on_the_results": {"notes": ["Another state ties with parallel spins, which are shown by convention.", "The lowest orders that were compared lie within 1 meV per magnetic atom of each other, so in this method the crystal would order only below about 10 K, if at all, unless other pairs of spins couple more strongly.", "Through its 6 F, Bi shares edges with 3 Mn. Through its 6 F, Mn shares edges with 3 Bi. That count leaves out Rb.", "The magnetic order is undecided, since the lowest states are too close to rank with confidence.", "The gap depends on the order: in r²SCAN+U and on the same k-points, another state, with opposed spins and no net moment, has a gap that is 0.06 eV wider.", "Occupations of the d shells' natural orbitals, out of 1 for each spin, with U = 1.7 eV on Mn: Mn, majority 1.00 × 3, 0.99 × 2 and minority 0.07 × 2, 0.02 × 3.", "The band gap is indirect, from L to A. Both edges of the gap belong to the majority spin. The least direct gap within one spin lies at A."]}, "run_times": {"relaxation_and_ground_state": ["The learned potential PET-OMat, first guess at the structure, which DFT may not use (9 atoms): 12 s on 4 vCPUs (AMD EPYC).", "r²SCAN+U single point, 7 runs (spin-polarised): from 8 s (9 atoms, 4×4×4 k-mesh, light settings) to 47 s (9 atoms, 384 k-points) on 4 vCPUs, summing to 2.1 min.", "r²SCAN+U single point (18 atoms, 192 k-points, spin-polarised): 35 s on 16 vCPUs (Intel Xeon).", "r²SCAN+U relaxation (9 atoms, 4×4×4 k-mesh, spin-polarised, 6 steps): 25 s on 4 vCPUs (Intel Xeon).", "r²SCAN+U single point with band energies, 2 runs (9 atoms, 384 k-points, spin-polarised): 18 s (bands at 63 k-points) and 19 s (bands at 37 k-points) on 16 vCPUs (Intel Xeon).", "r²SCAN+U single point with band energies, 2 runs (9 atoms, spin-polarised): 22 s (4×4×4 k-mesh, bands at 17 k-points) and 49 s (384 k-points, bands at 5 k-points) on 4 vCPUs (Intel Xeon).", "r²SCAN+U+SOC single point with band energies, 2 runs (9 atoms, 4×4×4 k-mesh): 12 s (with a search for the band edges over many further k-points) and 20 s (bands at 17 k-points) on 16 vCPUs (Intel Xeon).", "Together these used 43 vCPU-minutes."]}}